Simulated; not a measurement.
{"formula": "Fe4NiGa2", "space_group": "R-3m", "property": "magnetic moments under pressure", "method": {"name": "r²SCAN, from cells of slightly less and more volume with the shape and atoms relaxed, at 0 K", "program": "dft", "known_error": "In our tests of r²SCAN on three strongly magnetic metals, the net moment's fall with pressure was within 12% of the measured one in two of them, but three times too small in YFe₂, and in 29 crystals whose d ln m/d ln V was 1 or more, another meta-GGA found no magnetic order in half, and typically differed by a factor of two in the rest."}, "notes": ["The remaining notes are on the crystal's structure and ground state.", "r²SCAN puts the magnetic metals Cr, Fe and Co too low in energy beside many of their compounds, so one that has been made can seem unstable, most of all where that element is among its competing phases.", "r²SCAN can give a metal moments that are too large, or that the real one lacks, and can choose the wrong order."], "caution": "The crystal's structure or ground state is in some doubt; see the notes after the results.", "structure": {"cell": {"a": 4.062, "c": 17.715}, "sites": [["Fe", "6c", 0, 0, 0.1399], ["Fe", "6c", 0, 0, 0.4322], ["Ni", "3a", 0, 0, 0], ["Ga", "6c", 0, 0, 0.2825]], "relaxed_in": "r²SCAN", "starting_structure": "a calculated one from the Alexandria database"}, "values": {"log_moment_slope_with_log_volume": 0.69, "hydrostatic_bulk_modulus_GPa": 159}, "ground_state": {"method": "r²SCAN", "program": "dft", "energy_above_hull_meV_per_atom": 43, "magnetic_order": "antiferromagnetic", "kind_of_order_is_decided_in_this_method": false}, "notes_on_the_results": {"notes": ["With 2% less and more volume (steps of 0.02 in ln V), and the shape and atoms relaxed, in the same magnetic order, the pressure changes by +3.35 and −3.03 GPa, which is a bulk modulus of 159 GPa. Each 1% of volume changes a by 0.33% and c by 0.35%.", "The integral of the spin density's size, which is 1.63 μB per atom, changes by −1.37% when squeezed and by +1.39% when stretched, so d ln m/d ln V is 0.69.", "The remaining notes are on the crystal's structure and ground state.", "The magnetic order is undecided, since the lowest states are too close to rank with confidence."]}, "run_times": {"this_property": ["r²SCAN relaxation in a fixed cell, 5 runs (14 atoms, 675 k-points, spin-polarised): from 33 s (2 steps) to 61 s (4 steps) on 16 vCPUs (Intel Xeon), summing to 3.8 min."]}}